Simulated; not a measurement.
{"formula": "SmCrO3", "space_group": "Pnma", "property": "sound speeds, the Debye temperature, and rough estimates of the thermal conductivity", "method": {"name": "Christoffel's equation for sound, starting from the crystal as relaxed in r²SCAN", "program": "VASP 6.6.1", "run_in": "r²SCAN", "by_quantity": ["Debye temperature, longitudinal speed of sound, transverse speed of sound: r²SCAN, from the elastic constants"], "in_general": "The elastic constants, from strained cells in the ground state's own method, give the speeds and the Debye temperature. Cahill's model gives the conductivity of a glass, and Slack's formula a rough one for the crystal, with no scattering calculated and the anharmonicity guessed from Poisson's ratio. In our test on 51 measured crystals, with r²SCAN's elastic constants, Slack's was typically off by a factor of 2.6, either way. The ground state's own program gives the stresses. Our own scripts fit the elastic constants to them, and apply the published formulas.", "caveats": ["Our PAW files hold the 4f electrons of Sm in the core, as those of a trivalent ion, so its 4f moments and levels are left out unless a method treats that shell by name."]}, "values": {"longitudinal_sound_speed_of_a_polycrystal_in_km/s": 6.75, "shear_sound_speed_of_a_polycrystal_in_km/s": 3.7, "Debye_mean_of_the_sound_speeds_in_km/s": 4.12, "highest_sound_speed_in_any_direction_in_km/s": 7.04, "lowest_sound_speed_in_any_direction_in_km/s": 3.03, "acoustic_impedance_of_a_polycrystal_in_MRayl": 49.6, "Debye_temperature_from_the_elastic_constants_in_K": 546, "least_lattice_thermal_conductivity_at_300_K_by_Cahill's_model_in_W/(m_K)": 1.27, "lattice_thermal_conductivity_at_300_K_by_Slack's_formula_in_W/(m_K)": 9.2}, "structure": {"cell": {"a": 5.527, "b": 7.644, "c": 5.35}, "sites": [["Sm", "4c", 0.0558, 0.25, 0.4866], ["Cr", "4a", 0, 0, 0], ["O", "4c", 0.4763, 0.25, 0.589], ["O", "8d", 0.2054, 0.5468, 0.7032]], "relaxed_in": "r²SCAN", "starting_structure": "a calculated one from the Materials Project"}, "notes_on_the_results": {"notes": ["Sound, from the elastic constants by VASP's r²SCAN: in a polycrystal 6.75 km/s lengthwise and 3.70 in shear, from a bulk modulus of 200 GPa, a shear modulus of 101 GPa and a density of 7.36 g/cm³. Its acoustic impedance is 49.6 MRayl.", "The three waves' speeds in km/s are 6.23, 4.03 and 3.97 along a; 7.04, 3.97 and 3.62 along b; 6.62, 4.03 and 3.62 along c. Over all directions they range from 3.03 to 7.04.", "Debye temperature: 546 K, from a mean speed of 4.12 km/s, which is over the single crystal's directions and weights the slowest waves most.", "Cahill's model gives 1.27 W/(m K) at 300 K for the conductivity that its lattice would have as a glass, which is roughly the least that it could have.", "Slack's formula gives 9.2 W/(m K) at 300 K, for 20 atoms in the primitive cell and a Grüneisen parameter of 1.68, which is only guessed from Poisson's ratio, 0.28. No scattering of phonons was calculated."]}, "run_times": {"this_calculation": ["The learned potential PET-OMat, finite-difference Hessian to precondition DFT's relaxation, 7 runs (20 atoms): 11 to 12 s each on 4 vCPUs (Intel Xeon), summing to 79 s.", "VASP, r²SCAN relaxation in a fixed cell for the elastic constants, 4 runs (20 atoms, 90 k-points, spin-polarised, 3 steps): 8.6 to 15 min each on 32 vCPUs (AMD EPYC), summing to 48 min.", "VASP, r²SCAN relaxation in a fixed cell for the elastic constants, 3 runs (20 atoms, 90 k-points, spin-polarised): from 23 min to 28 min (both of those: 3 steps) on 16 vCPUs, summing to 76 min.", "Together these used 46 vCPU-hours."]}}